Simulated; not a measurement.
{"formula": "Cd2ZnS3", "space_group": "Imm2", "property": "point defect", "of": {"defect": "interstitial H"}, "method": {"name": "HSE06 supercell at one k-point, with the atoms held where r²SCAN left them after a search in PBEsol, and corrected for its size", "program": "VASP 6.6.1, with our DFT code for the band gap and the permittivities, and pydefect 0.10.1 for the correction", "known_error": "Hydrogen's levels were 0.09 eV from measured ones on average in eight semiconductors."}, "notes": ["Charges from +1 to −1 were calculated, in a supercell of 48 atoms whose images lie 9.9 Å apart. There, at one mean-value k-point, away from Γ, VASP relaxed twelve defect structures with PBEsol, and then, with r²SCAN, the best at each charge that the defect held. A relaxation stops, often at its first step in the second functional, once it is predicted to gain under 4 meV more in the first or 8 meV in the second, and that gain is counted. One that runs out of steps may have up to 50 meV left. The size correction (after Kumagai and Oba) uses a static permittivity of 8.9 to 9.2 by axis.", "Only its likeliest places were calculated, so a lower one may have been missed. Only the nearest neighbours are listed, so longer bonds may be left out.", "The remaining notes are on the crystal's structure and ground state.", "The gap in r²SCAN is typically 20 to 30% too narrow, by our tests."], "structure": {"cell": {"a": 4.013, "b": 12.119, "c": 5.743}, "sites": [["Cd", "4d", 0, 0.3368, 0], ["Zn", "2a", 0, 0, 0.0013], ["S", "2b", 0, 0.5, 0.7219], ["S", "4d", 0, 0.1578, 0.7689]], "relaxed_in": "r²SCAN", "starting_structure": "a calculated one from the Alexandria database"}, "values": {"host_band_gap_eV": 2.37, "stable_charges": [1, -1], "transition_levels": [{"charges": "+1/-1", "above_valence_band_eV": 2.18, "below_conduction_band_eV": 0.19}]}, "ground_state": {"method": "r²SCAN", "program": "our DFT code", "energy_above_hull_meV_per_atom": 12, "magnetic_order": "none"}, "notes_on_the_results": {"notes": ["VASP then ran HSE06 on three of the defect's structures and on the perfect cell, with the atoms held. Those are the states that were stable in r²SCAN or might become so, and the hybrid hasn't tested any other charge. The valence-band top is the perfect cell's highest level, moved by r²SCAN's step from its k-point to the true top, and the gap of 2.4 eV is HSE06's by our DFT code.", "As the Fermi level rises through the gap, the defect's charge goes from +1 to −1. (+1/−1) lies 2.18 eV above the valence-band top and 0.19 eV below the conduction-band bottom. It takes more than one electron at once (negative U), and there the charge 0 lies 0.16 eV higher by a hydrogen-like estimate.", "Counting from the valence-band top, the study from r²SCAN's energies, in the same gap, has (+1/−1) at 2.06 eV.", "At a charge of +1, it has 1 S at 1.32 Å, and one Zn atom has moved 0.8 Å away from it. At a charge of −1, it has 1 Zn at 1.78 Å and 2 Cd at 2.21 Å."]}, "run_times": {"this_property": ["Our DFT code, r²SCAN single point (6 atoms, 64 k-points): 4 s on 4 vCPUs (Intel Xeon 6975P-C).", "Our DFT code, HSE06 single point (6 atoms, 72 k-points): 13 s on 16 vCPUs (AMD EPYC).", "Our DFT code, r²SCAN single point with band energies (6 atoms, 135 k-points, bands at 4 k-points): 7 s on 4 vCPUs (Intel Xeon 6975P-C).", "Our DFT code, r²SCAN DFPT Γ-point phonons, permittivity and Born charges with their ground state (6 atoms, 120 k-points, 540-point k-mesh for the density and further k-points of its own for the field's response): 2.2 min on 4 vCPUs (Intel Xeon 6975P-C).", "pydefect, finite-size charge corrections, 14 runs: 1 to 3 s each on 4 vCPUs (AMD EPYC), summing to 28 s.", "Its runs, timed or not, include those on the perfect crystal, and the semilocal search for the defect's structures."]}}